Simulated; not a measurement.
{"material": "amorphous SiO₂/largely crystalline HfO₂ with an oxide layer of 50% Gd and 50% Sm", "family": "dipole layers between amorphous silica and largely crystalline hafnia", "design": {"dopant": "Sm", "codopant": "Gd", "share": 50}, "added_cations_1e14_per_cm2": {"Gd": 3.63, "Sm": 3.63}, "method": "Learned potentials made this structure. NEP89 quenched the two films, and PET-MAD relaxed them, and then, with every mass set to 25 u, melted the middle of the stack at 5000 K, held it at 3200 K for 4.5 ps, cooled it to 1400 K in 9 ps and then to 100 K, and relaxed it. r²SCAN in VASP at 420 eV (PAW, Γ point, dipole correction) then relaxed it for up to 12 steps, towards 0.12 eV/Å. Atoms tagged 0 stayed where the potentials put them, and those tagged 2 moved as one body. A threshold shift is the vacuum step of a blank, which is the same stack with a layer of HfO₂, less this stack's. The learned potential is poor for open 4f shells, so it melted Y in place of Gd, and only the DFT relaxation tells the two apart. There Gd is trivalent, with its 4f electrons held in the core, so their levels are left out of the gap. The learned potential is poor for open 4f shells, so it melted Y in place of Sm, and only the DFT relaxation tells the two apart. There Sm is trivalent, with its 4f electrons held in the core, so their levels are left out of the gap. Our DFT code has no PAW file of Eu, Gd or Yb with 4f in the core, so VASP calculated these cells. The undoped ones are our DFT code's.", "check_against_measurements": "This method missed its check: for six elements, differences between mean shifts were 0.32 V off, where 0.25 was allowed and predicting no change gives 0.44. That supports a large change's direction, and not its size. The other quantities are unchecked. Measured with Gd alone, in other stacks: about −0.35 V from a cap of unknown dose, though +0.11 V without the gate's silicon overlayer (Caraveo-Frescas et al., Applied Physics Letters, 2012). No measured shift was compared for Sm.", "limits": "There is no silicon channel, gate metal or fixed charge, and the layer was put at the interface by hand. The potentials have no explicit long-range electrostatics. PET-MAD's energies favour large dipoles more than r²SCAN's do, so it probably exaggerates differences between layers. The slab's free faces can set its gap. The melt's height is fixed by an assumed volume for each oxide, which the added thickness mostly repeats.", "note": "This is one small glass. Its step scatters from glass to glass by 0.6 to 1.2 V, depending on the layer, so only the mean of many is a prediction. A state's shares are of its weight inside VASP's PAW spheres, and another division would give other shares.", "caution": "Some of these results are doubtful; see the notes after them.", "zero_of_the_shifts": "The blank only adds HfO₂ to HfO₂, which should shift nothing, yet its vacuum step lies 0.26 ± 0.05 V from that of the stack with no layer, for an unknown cause. So the zero of these shifts is unsure by about that much, and those from the blank were mostly more negative than the measured ones.", "threshold_shift_of_all_cells_V": {"mean": -0.564, "standard_error": 0.083, "cells": 127, "mean_from_the_stack_with_no_layer": -0.296}, "r2SCAN": {"vacuum_step_hafnia_less_silica_eV": -1.933, "slab_gap_eV": 3.382, "highest_filled_state_shares": {"O": 0.96, "Si": 0.01, "Hf": 0.0, "Gd": 0.03, "Sm": 0.0}, "lowest_empty_state_shares": {"O": 0.16, "Si": 0.0, "Hf": 0.84, "Gd": 0.0, "Sm": 0.0}, "threshold_shift_V": 0.516, "largest_force_left_eV_per_angstrom": 0.102, "dopants": {"Gd": {"effective_coordination_number": 5.07, "oxygen_bond_angstrom": 2.269, "share_of_its_oxygens_on_Si": 0.45, "share_of_its_oxygens_on_Hf": 0.55}, "Sm": {"effective_coordination_number": 6.3, "oxygen_bond_angstrom": 2.363, "share_of_its_oxygens_on_Si": 0.33, "share_of_its_oxygens_on_Hf": 0.71}}, "Si_O_Si_bridges": 42, "oxygens_on_one_Si": 12, "O_O_bonds": 0}, "structure_from_the_learned_potentials": {"cell_angstrom": [10.5, 10.5, 30.0], "elements": "O O O O O O Si O O O O O Si Si O O Si O O Si O O Si Si O O O Si O Si Si O O O O O Si O O O Si O O Si Si Si O Si Si Si Si Si O O Si Si O O O O O Si O O Si O O O O O O O Hf O Hf Hf O Hf Hf Hf O Hf O O O O O O O Hf Hf O Hf Hf O O O O Hf O O O Hf O O O O Hf O O O O O Hf O O O Hf Hf Hf O Hf O O O Hf Hf O O O O O O O O O O Hf Hf O O O Hf O O O O O O O Gd O Sm Gd O O Sm Gd Gd Sm O O O Sm", "tags": "11011101000011110100001111110101011001101010001011111001111110011000000121112121222212212121211121221121211211122111211112222122112212222121112211111111111111111111", "positions_angstrom": [[8.992, 3.093, 12.222], [2.133, 9.945, 13.358], [5.738, 10.232, 6.606], [7.585, 6.459, 12.477], [6.159, 4.718, 13.822], [4.495, 1.714, 10.747], [6.43, 6.566, 7.834], [2.104, 5.364, 11.74], [1.25, 0.537, 7.719], [0.655, 1.933, 5.599], [3.642, 8.702, 7.044], [6.142, 5.999, 9.356], [4.857, 4.164, 14.641], [5.232, 6.938, 10.328], [10.07, 1.294, 9.363], [5.353, 10.207, 11.978], [0.728, 7.141, 8.235], [2.219, 1.927, 9.743], [9.621, 7.134, 5.688], [8.644, 1.46, 8.573], [10.139, 5.967, 7.992], [3.02, 0.403, 5.926], [6.4, 5.337, 12.316], [9.448, 9.703, 12.461], [5.451, 10.364, 15.564], [8.076, 9.706, 11.614], [10.149, 6.23, 11.808], [2.24, 4.817, 13.322], [0.461, 9.756, 5.493], [6.578, 9.2, 12.011], [0.999, 1.764, 8.756], [5.057, 6.066, 11.699], [2.16, 6.698, 7.583], [1.025, 7.145, 9.807], [6.714, 1.873, 12.161], [4.944, 6.432, 7.12], [1.363, 0.512, 6.102], [7.842, 2.351, 9.716], [9.364, 5.838, 14.357], [7.773, 0.113, 8.347], [3.437, 0.863, 9.906], [8.379, 9.39, 6.177], [8.726, 2.022, 15.744], [7.14, 9.61, 7.234], [4.124, 10.233, 6.983], [3.674, 7.267, 7.755], [4.351, 1.556, 13.466], [10.28, 2.947, 6.583], [1.148, 6.582, 11.303], [9.108, 6.631, 12.994], [1.783, 9.555, 11.833], [7.712, 2.854, 11.299], [10.486, 8.89, 15.962], [0.056, 8.493, 7.64], [9.87, 8.713, 6.187], [5.206, 1.309, 12.158], [0.226, 9.864, 11.47], [1.787, 7.906, 12.061], [6.85, 4.242, 11.249], [3.701, 4.126, 13.543], [6.7, 8.862, 13.617], [9.252, 5.818, 6.636], [8.962, 2.128, 7.121], [6.117, 8.18, 10.849], [6.572, 9.264, 15.18], [9.746, 4.379, 5.992], [3.961, 7.389, 9.35], [6.796, 8.162, 7.897], [7.65, 5.815, 7.042], [4.055, 0.388, 8.477], [0.745, 3.134, 7.899], [2.784, 10.078, 10.69], [5.186, 6.737, 22.977], [2.452, 9.684, 19.793], [3.897, 0.662, 19.395], [4.975, 3.986, 17.599], [5.185, 2.853, 24.45], [6.934, 8.849, 20.535], [3.435, 4.149, 24.08], [9.914, 0.388, 15.584], [1.686, 2.853, 24.452], [6.937, 9.4, 24.077], [10.436, 0.37, 22.691], [6.936, 2.899, 22.496], [7.607, 0.949, 18.717], [5.188, 8.105, 24.448], [5.185, 0.045, 24.502], [5.406, 7.019, 20.769], [3.434, 2.898, 22.495], [3.31, 3.59, 20.443], [3.436, 9.399, 24.077], [7.143, 3.468, 17.825], [6.933, 4.149, 24.08], [9.363, 0.663, 19.44], [3.208, 7.62, 18.343], [1.738, 7.08, 20.854], [3.436, 0.371, 22.688], [5.255, 1.959, 18.37], [8.684, 6.735, 22.978], [10.439, 8.149, 22.491], [5.072, 9.58, 20.099], [6.414, 7.874, 15.991], [10.436, 9.397, 24.079], [10.466, 3.953, 16.585], [3.437, 5.622, 22.691], [10.243, 2.755, 19.041], [5.155, 1.702, 20.87], [1.685, 6.735, 22.975], [8.714, 1.941, 20.901], [1.588, 4.29, 20.912], [10.305, 8.23, 18.533], [8.686, 8.104, 24.449], [8.685, 0.046, 24.507], [6.752, 2.6, 19.916], [2.137, 6.111, 14.298], [3.117, 3.755, 18.359], [10.437, 2.897, 22.498], [9.091, 4.267, 17.898], [10.318, 7.326, 20.211], [6.806, 5.946, 19.493], [1.219, 1.272, 15.551], [5.187, 1.486, 22.977], [3.437, 8.148, 22.493], [1.685, 5.295, 24.503], [5.185, 5.295, 24.504], [10.144, 3.869, 20.673], [1.686, 1.485, 22.979], [8.687, 2.854, 24.452], [10.262, 5.465, 19.412], [8.422, 6.902, 20.874], [8.682, 5.295, 24.506], [6.934, 5.621, 22.69], [8.81, 9.593, 20.5], [6.939, 8.15, 22.492], [1.685, 8.103, 24.446], [6.938, 0.373, 22.69], [1.687, 0.044, 24.505], [3.491, 8.051, 20.233], [10.435, 4.149, 24.082], [0.016, 0.474, 17.799], [5.391, 4.213, 19.922], [7.133, 7.979, 18.836], [8.688, 1.486, 22.981], [10.433, 5.621, 22.692], [2.994, 0.663, 17.551], [8.185, 5.974, 17.773], [7.926, 9.906, 15.923], [5.453, 5.892, 18.043], [2.467, 1.823, 20.22], [9.586, 0.264, 13.647], [9.698, 3.61, 14.216], [2.881, 8.751, 15.792], [1.664, 9.272, 17.642], [1.394, 2.411, 17.462], [4.384, 5.14, 15.88], [5.247, 2.932, 15.696], [8.587, 7.929, 17.015], [4.394, 7.212, 16.556], [1.329, 8.02, 14.395], [3.303, 0.468, 14.96], [8.078, 4.294, 20.055], [1.156, 3.7, 13.624], [9.551, 8.222, 13.244], [6.784, 1.469, 16.582]]}, "structure_after_r2SCAN": {"cell_angstrom": [10.5, 10.5, 30.0], "elements": "O O O O O O Si O O O O O Si Si O O Si O O Si O O Si Si O O O Si O Si Si O O O O O Si O O O Si O O Si Si Si O Si Si Si Si Si O O Si Si O O O O O Si O O Si O O O O O O O Hf O Hf Hf O Hf Hf Hf O Hf O O O O O O O Hf Hf O Hf Hf O O O O Hf O O O Hf O O O O Hf O O O O O Hf O O O Hf Hf Hf O Hf O O O Hf Hf O O O O O O O O O O Hf Hf O O O Hf O O O O O O O Gd O Sm Gd O O Sm Gd Gd Sm O O O Sm", "tags": "11011101000011110100001111110101011001101010001011111001111110011000000121112121222212212121211121221121211211122111211112222122112212222121112211111111111111111111", "positions_angstrom": [[8.955, 3.253, 12.185], [2.03, 10.06, 13.263], [5.738, 10.232, 6.606], [7.636, 6.353, 12.436], [6.178, 4.616, 13.778], [4.55, 1.758, 10.672], [6.43, 6.566, 7.834], [2.17, 5.428, 11.684], [1.25, 0.537, 7.719], [0.655, 1.933, 5.599], [3.642, 8.702, 7.044], [6.142, 5.999, 9.356], [4.834, 4.054, 14.536], [5.233, 6.94, 10.317], [10.07, 1.297, 9.368], [5.319, 10.234, 11.958], [0.728, 7.141, 8.235], [2.223, 1.958, 9.736], [9.621, 7.134, 5.688], [8.644, 1.46, 8.573], [10.139, 5.967, 7.992], [3.02, 0.403, 5.926], [6.394, 5.297, 12.287], [9.403, 9.817, 12.321], [5.365, 10.274, 15.383], [8.032, 9.817, 11.468], [10.25, 6.239, 11.966], [2.297, 4.914, 13.269], [0.461, 9.756, 5.493], [6.565, 9.251, 11.897], [0.999, 1.764, 8.756], [5.08, 6.114, 11.723], [2.16, 6.698, 7.583], [0.964, 7.157, 9.81], [6.801, 1.818, 12.082], [4.944, 6.432, 7.12], [1.363, 0.512, 6.102], [7.861, 2.398, 9.676], [9.346, 6.145, 14.486], [7.773, 0.113, 8.347], [3.454, 0.912, 9.875], [8.379, 9.39, 6.177], [8.635, 2.095, 15.71], [7.14, 9.61, 7.234], [4.124, 10.233, 6.983], [3.674, 7.267, 7.755], [4.432, 1.696, 13.372], [10.28, 2.947, 6.583], [1.176, 6.622, 11.29], [9.094, 6.736, 13.0], [1.75, 9.626, 11.739], [7.715, 2.892, 11.245], [10.44, 9.004, 15.777], [0.056, 8.493, 7.64], [9.87, 8.713, 6.187], [5.262, 1.35, 12.075], [0.198, 9.908, 11.344], [1.82, 7.98, 11.976], [6.734, 4.196, 11.189], [3.706, 4.13, 13.411], [6.726, 8.808, 13.463], [9.252, 5.818, 6.636], [8.962, 2.128, 7.121], [6.121, 8.205, 10.769], [6.507, 9.204, 15.013], [9.746, 4.379, 5.992], [3.961, 7.389, 9.35], [6.796, 8.162, 7.897], [7.65, 5.815, 7.042], [4.055, 0.388, 8.477], [0.745, 3.134, 7.899], [2.799, 10.125, 10.644], [5.04, 6.868, 22.834], [2.362, 9.749, 19.714], [3.781, 0.708, 19.318], [4.884, 3.982, 17.502], [5.039, 2.984, 24.307], [6.853, 8.886, 20.326], [3.289, 4.28, 23.937], [9.815, 0.458, 15.468], [1.54, 2.985, 24.309], [6.79, 9.531, 23.934], [10.29, 0.501, 22.548], [6.789, 3.03, 22.352], [7.415, 0.857, 18.751], [5.042, 8.236, 24.305], [5.039, 0.177, 24.359], [5.276, 7.1, 20.636], [3.287, 3.03, 22.352], [3.206, 3.653, 20.303], [3.289, 9.531, 23.934], [7.008, 3.416, 17.779], [6.787, 4.28, 23.937], [9.227, 0.7, 19.36], [3.139, 7.646, 18.237], [1.574, 7.215, 20.726], [3.289, 0.502, 22.545], [5.118, 1.99, 18.319], [8.537, 6.867, 22.835], [10.293, 8.281, 22.348], [4.974, 9.635, 19.961], [6.318, 7.801, 15.79], [10.29, 9.528, 23.936], [10.347, 4.074, 16.535], [3.29, 5.753, 22.548], [10.096, 2.819, 18.976], [4.98, 1.792, 20.772], [1.539, 6.866, 22.832], [8.534, 1.965, 20.791], [1.495, 4.392, 20.753], [10.192, 8.183, 18.328], [8.54, 8.236, 24.306], [8.539, 0.177, 24.364], [6.619, 2.646, 19.86], [2.327, 6.211, 14.257], [3.031, 3.819, 18.242], [10.29, 3.028, 22.355], [8.914, 4.221, 17.815], [10.141, 7.482, 20.088], [6.672, 5.986, 19.368], [1.062, 1.415, 15.465], [5.04, 1.617, 22.834], [3.29, 8.28, 22.35], [1.539, 5.426, 24.36], [5.039, 5.426, 24.361], [10.057, 4.026, 20.549], [1.539, 1.617, 22.836], [8.541, 2.986, 24.309], [10.087, 5.588, 19.345], [8.244, 6.998, 20.744], [8.536, 5.426, 24.363], [6.788, 5.753, 22.547], [8.821, 9.531, 20.321], [6.793, 8.281, 22.349], [1.539, 8.235, 24.304], [6.792, 0.505, 22.546], [1.54, 0.176, 24.362], [3.38, 8.11, 20.113], [10.288, 4.28, 23.938], [-0.185, 0.536, 17.693], [5.27, 4.26, 19.831], [7.016, 7.987, 18.66], [8.541, 1.618, 22.838], [10.287, 5.753, 22.549], [2.906, 0.746, 17.462], [8.0, 5.892, 17.674], [7.856, 9.868, 15.745], [5.333, 5.887, 17.92], [2.327, 1.901, 20.088], [9.523, 0.373, 13.516], [9.661, 3.732, 14.213], [2.808, 8.811, 15.651], [1.572, 9.303, 17.522], [1.274, 2.481, 17.422], [4.384, 5.061, 15.757], [5.095, 2.826, 15.633], [8.593, 7.756, 16.668], [4.255, 7.174, 16.357], [1.285, 8.069, 14.268], [3.24, 0.606, 14.873], [7.941, 4.341, 19.949], [1.137, 3.893, 13.631], [9.472, 8.338, 13.083], [6.666, 1.367, 16.542]]}, "notes_on_the_results": {"known_limit": "Where our DFT code holds a lanthanide's 4f shell in the core, it uses pslibrary's PAW files with an added f projector. That projector was set by agreement with VASP, so a repeat in VASP isn't wholly independent. "}, "run_times": ["melt and quench of 2 cells with the learned potential PET-MAD, 64 runs (164 atoms): 3,923 to 6,856 s each on 4 vCPUs (AMD EPYC).", "r²SCAN relaxation in VASP, 127 runs (164 atoms): 1,276 to 7,498 s each on 16 vCPUs (AMD EPYC, Intel Xeon).", "HSE06 single point in VASP, 4 runs (164 atoms): 1,474 to 2,266 s each on 16 vCPUs (AMD EPYC)."]}